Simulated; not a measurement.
{"formula": "Cs2Ba3(P2O7)2", "space_group": "P2_12_12_1", "property": "an insulator's band gap by Slater's half-occupation idea, a semilocal stand-in for GW", "method": {"name": "the DFT-1/2 method, starting from the crystal as relaxed in r²SCAN", "program": "VASP 6.6.1; Quantum ESPRESSO 7.5 for the free atoms' tabulated potentials", "run_in": "PBEsol-1/2", "in_general": "Ferreira, Marques and Teles's method (2008) adds to PBEsol the change in an atom's potential on losing half an electron, cut off to give the widest gap. It is self-consistent, without spin–orbit coupling. Against Tran and Blaha's measured gaps (2017), ours average 0.3 eV too wide for 32 semiconductors (at worst 1.0), and too narrow for five wide-gap oxides (0.5), seven wide-gap halides (1.0), and copper(I) oxide and halides (0.9). Quantum ESPRESSO's atomic code gives that change in the potential, and VASP the levels. Our own scripts trim the change, add it to the PAW data, choose the shells and radii, and find the band edges.", "caveats": ["Its base functional and its rule for d shells were kept here partly because the alternatives overshot measured gaps further, and this crystal may have been among those compared."]}, "values": {"band_gap_in_PBEsol-1/2_in_eV": 7.73, "excess_of_the_least_direct_gap_over_the_band_gap_in_PBEsol-1/2_in_eV": 0}, "structure": {"cell": {"a": 9.017, "b": 9.641, "c": 18.807}, "sites": [["Cs", "4a", 0.0825, 0.1936, 0.127], ["Cs", "4a", 0.2288, 0.6663, 0.8285], ["Ba", "4a", 0.0644, 0.0309, 0.508], ["Ba", "4a", 0.0842, 0.1464, 0.8854], ["Ba", "4a", 0.2501, 0.6671, 0.1631], ["P", "4a", 0.0197, 0.8731, 0.0109], ["P", "4a", 0.1058, 0.9564, 0.714], ["P", "4a", 0.1195, 0.9558, 0.2951], ["P", "4a", 0.2153, 0.5902, 0.4936], ["O", "4a", 0.0034, 0.4832, 0.7254], ["O", "4a", 0.0318, 0.3076, 0.5585], ["O", "4a", 0.0361, 0.4877, 0.2299], ["O", "4a", 0.0463, 0.7649, 0.0681], ["O", "4a", 0.0886, 0.8145, 0.6809], ["O", "4a", 0.1139, 0.0735, 0.6598], ["O", "4a", 0.1162, 0.7156, 0.5045], ["O", "4a", 0.1173, 0.4655, 0.458], ["O", "4a", 0.1475, 0.9936, 0.3728], ["O", "4a", 0.1451, 0.9767, 0.0012], ["O", "4a", 0.1661, 0.3898, 0.9369], ["O", "4a", 0.1761, 0.8095, 0.2803], ["O", "4a", 0.2202, 0.4657, 0.0626], ["O", "4a", 0.2284, 0.0584, 0.2499]], "relaxed_in": "r²SCAN", "starting_structure": "a measured one from the Crystallography Open Database"}, "notes_on_the_results": {"notes": ["Band gap in PBEsol-1/2, by VASP, on the structure that r²SCAN gave: 7.73 eV, direct, at Γ.", "In plain PBEsol, the valence top's projection on the atoms' orbitals is 98% O p. Half an electron was taken from O 2p.", "The radius was scanned on a coarser k-mesh, where plain PBEsol gives a gap of 4.84 eV. With O 2p's potential cut off at 1.24, 1.45 and 1.70 Å, the gap is 7.34, 7.71 and 7.56 eV, so 1.50 Å was taken, at the peak of a curve through those.", "With the correction, the projection is 97% O p at the valence top, and 35% O s, 21% Cs s, 21% P s and 12% O p at the conduction bottom. Only 40% of the bottom projects on the atoms' orbitals, so much of it lies outside their spheres, which those shares don't show.", "Band gap in r²SCAN itself, by our DFT code in the ground state: 5.53 eV, direct, at Γ."]}, "run_times": {"this_calculation": ["VASP, PBEsol-1/2 ground state and band-edge search, with the coarser runs that choose the correction (92 atoms, 8 k-points): 2.0 h on 60 vCPUs (AMD EPYC)."]}}